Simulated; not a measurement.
{"formula": "Mg5MnRh6", "space_group": "Cmmm", "property": "magnetic moments under pressure", "method": {"name": "r²SCAN, from cells of slightly less and more volume with the shape and atoms relaxed, at 0 K", "program": "dft", "known_error": "In our tests of r²SCAN on three strongly magnetic metals, the net moment's fall with pressure was within 12% of the measured one in two of them, but three times too small in YFe₂, and in 29 crystals whose d ln m/d ln V was 1 or more, another meta-GGA found no magnetic order in half, and typically differed by a factor of two in the rest."}, "notes": ["The remaining notes are on the crystal's structure and ground state.", "r²SCAN can give a metal moments that are too large, or that the real one lacks, and can choose the wrong order."], "structure": {"cell": {"a": 4.345, "b": 13.039, "c": 6.154}, "sites": [["Mg", "2a", 0, 0, 0], ["Mg", "4i", 0, 0.3333, 0], ["Mg", "4j", 0, 0.3318, 0.5], ["Mn", "2d", 0, 0, 0.5], ["Rh", "4l", 0, 0.5, 0.2584], ["Rh", "8n", 0, 0.1634, 0.2528]], "relaxed_in": "r²SCAN", "starting_structure": "a calculated one from the Alexandria database"}, "values": {"log_moment_slope_with_log_volume": 0.68, "hydrostatic_bulk_modulus_GPa": 134}, "ground_state": {"method": "r²SCAN", "program": "dft", "energy_above_hull_meV_per_atom": 0, "magnetic_order": "antiferromagnetic"}, "notes_on_the_results": {"notes": ["With 2% less and more volume (steps of 0.02 in ln V), and the shape and atoms relaxed, in the same magnetic order, the pressure changes by +2.81 and −2.56 GPa, which is a bulk modulus of 134 GPa. Each 1% of volume changes a by 0.33%, b by 0.33% and c by 0.35%.", "The integral of the spin density's size, which is 0.39 μB per atom, changes by −1.37% when squeezed and by +1.36% when stretched, so d ln m/d ln V is 0.68."]}, "run_times": {"this_property": ["r²SCAN relaxation in a fixed cell, 7 runs (24 atoms, 240 k-points, spin-polarised): from 71 s (1 step) to 2.7 min (3 steps) on 16 vCPUs (Intel Xeon), summing to 15 min."]}}